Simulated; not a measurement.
{"material": "amorphous Sb₂₄Ge₁₆Se₆₀", "family": "selector and phase-change alloys", "design": {"base": "Se", "second": "Ge", "second_percent": 16, "third": "Sb", "third_percent": 24, "fourth": null, "fourth_percent": 0}, "nominal_atomic_percent": {"Ge": 16.0, "Sb": 24.0, "Se": 60.0}, "method": "One cell of this glass, which learned potentials quenched from the melt and DFT then relaxed. One cell's values scatter about the glass's. The melts were cooled under a load, which was chosen to bring six trial glasses near their measured densities. So fast a quench leaves more disorder than a real glass has, and the composition may really crystallise or unmix. VASP then calculated the cells in r²SCAN+rVV10 at one k-point, without spin. A cell counts as relaxed if no force is over 0.15 eV/Å. A learned potential proposes how the ions follow a strain or a field, and directions in which it slides are pinned. That can leave one cell's modulus a fifth too high. The moduli are Voigt's averages, an upper bound. Neighbours are counted within 0.4 Å of the sum of their covalent radii but not across four-membered rings, and their means are over the atoms. The mean bond length averages each kind of bond's median. The formation energy is from the elements' crystals and molecules, whose runs had their own cutoff and k-meshes, with no correction. The electrons' responses are plain r²SCAN's. The spectrum is of independent electrons on a finer mesh, with the empty bands raised by HSE06's shift. Tauc's line is fitted where α is 100,000 to 400,000 per cm. The index is at 1550 nm, from that spectrum alone. The index leaves out the defects' absorption, below the Tauc gap or under 0.25 eV in r²SCAN. A nearly gapless cell's index can be a fifth from the others'.", "check_against_measurements": {"summary": "Against measurements on chalcogenide films and glasses, this method's mean error, and its root-mean-square error in a change, were: density 3% low and 4% (32 cases, and 1 with no value); Young's modulus 14% low and 20% (32 cases); index 7% high and 11% (18 cases); dielectric constant κ 4% high and 24% (8 cases, and 2 with no value); Tauc gap 22% low and 29% (27 cases). Over amorphous materials of all sorts, they were 1% high and 2% for 50 bond lengths, and 1% high and 13% for 53 coordination numbers. Between like materials the Tauc gap did no better than predicting no change. There were too few cases to judge dielectric constant κ. No formation energy or thermal conductivity was compared.", "properties": {"density": {"bar": "met", "least_change_taken_as_resolved": "10%"}, "Young's modulus": {"bar": "missed, with an error in a change of 20%, against a bar of 13% and 44% for predicting no change", "least_change_taken_as_resolved": "22%"}, "refractive index": {"bar": "missed, with an error in a change of 11%, against a bar of 3.5% and 22% for predicting no change", "least_change_taken_as_resolved": "13%"}, "mean bond length": {"bar": "missed, with an error in a change of 2.7% among films, against a bar of 2% and 22% for predicting no change", "least_change_taken_as_resolved": "4%"}, "mean coordination number": {"bar": "missed, with an error in a change of 13% (15% among films), against a bar of 10% and 69% for predicting no change", "least_change_taken_as_resolved": "17%"}}, "failed": {"Tauc gap, between like materials": "an error in a change of 29%, against a bar of 9% and 24% for predicting no change"}}, "atoms_in_the_cell": {"Ge": 16, "Sb": 24, "Se": 60}, "density_g_per_cm3": 4.823, "youngs_modulus_gpa": 17.305, "mean_coordination": 2.62, "mean_bond_length_angstrom": 2.543, "formation_energy_ev_per_atom": -0.186, "static_dielectric_constant": 18.606, "refractive_index": 3.02, "tauc_gap_ev": 1.457, "bulk_modulus_gpa": 13.792, "shear_modulus_gpa": 6.703, "electronic_dielectric_constant": 8.611, "hse06_gap_between_levels_at_gamma_ev": 1.517, "failures": [], "structure_from_the_learned_potential": {"cubic_cell_side_angstrom": 14.393, "positions_angstrom": {"Ge": [[11.939, 7.052, 7.72], [1.656, 5.308, 8.55], [3.83, 1.962, 7.471], [9.371, 6.384, 4.863], [12.749, 1.107, 11.14], [13.113, 10.911, 1.081], [7.287, 7.771, 11.739], [1.291, 11.472, 10.246], [3.696, 4.388, 0.801], [11.285, 1.129, 2.922], [2.981, 0.677, 4.221], [9.187, 3.284, 5.109], [9.437, 10.042, 14.356], [0.555, 2.316, 2.194], [4.164, 7.158, 3.8], [12.315, 3.428, 14.244]], "Sb": [[8.006, 13.411, 8.171], [2.005, 13.643, 11.719], [8.135, 9.807, 8.605], [10.836, 12.424, 11.791], [2.826, 4.917, 11.765], [11.865, 2.576, 7.854], [4.691, 10.004, 10.89], [12.994, 9.053, 10.808], [10.002, 12.376, 3.141], [1.922, 13.332, 7.215], [5.457, 2.455, 11.799], [6.075, 11.115, 3.047], [8.894, 1.09, 11.877], [12.462, 9.485, 4.741], [13.738, 13.227, 4.076], [0.262, 6.497, 1.535], [6.46, 0.592, 4.805], [6.812, 12.404, 13.914], [9.539, 5.026, 10.78], [8.197, 4.635, 13.976], [0.942, 7.209, 5.544], [2.138, 10.094, 13.924], [4.933, 6.512, 7.063], [7.219, 5.167, 2.358]], "Se": [[8.821, 7.169, 13.436], [1.933, 4.14, 2.772], [7.745, 4.998, 5.97], [12.639, 13.722, 1.802], [9.922, 11.638, 8.416], [7.545, 6.474, 9.773], [8.153, 2.004, 3.407], [13.208, 6.978, 3.925], [12.082, 3.327, 11.824], [5.159, 6.624, 1.676], [11.081, 0.65, 9.481], [1.964, 1.981, 5.963], [2.98, 2.51, 12.825], [11.825, 10.246, 12.827], [6.218, 11.55, 8.025], [5.385, 8.479, 5.362], [7.326, 13.754, 10.676], [5.847, 4.815, 12.858], [12.314, 5.729, 0.27], [3.592, 12.988, 5.203], [0.021, 2.337, 14.289], [7.727, 10.105, 11.266], [9.58, 12.626, 14.174], [10.014, 1.497, 6.405], [2.33, 6.138, 13.996], [4.233, 11.814, 12.683], [10.838, 8.233, 9.681], [0.507, 5.078, 10.594], [13.334, 11.397, 9.675], [6.145, 13.423, 1.827], [0.437, 0.885, 10.116], [14.148, 8.732, 0.097], [10.521, 2.294, 0.852], [14.009, 9.149, 6.828], [6.872, 1.292, 13.67], [10.124, 8.14, 6.244], [3.719, 3.972, 8.758], [8.59, 7.31, 2.84], [2.517, 11.018, 8.236], [4.773, 1.917, 3.395], [11.474, 12.387, 5.289], [6.898, 10.005, 0.792], [13.281, 2.378, 3.834], [1.681, 0.179, 2.324], [5.012, 7.925, 12.405], [2.703, 7.442, 8.246], [0.791, 12.288, 13.75], [1.927, 9.362, 11.34], [10.536, 4.781, 8.328], [6.151, 2.095, 6.96], [3.792, 5.211, 5.147], [12.492, 14.048, 12.948], [0.114, 4.945, 6.857], [10.959, 4.668, 4.384], [2.308, 8.298, 2.992], [10.82, 10.012, 2.121], [0.079, 10.799, 3.324], [8.117, 11.241, 4.604], [8.103, 2.911, 10.214], [3.64, 0.029, 8.852]]}}, "structure_relaxed_by_dft": {"cubic_cell_side_angstrom": 14.483, "positions_angstrom": {"Ge": [[11.878, 7.322, 7.476], [1.841, 5.55, 8.418], [3.765, 2.07, 7.495], [9.389, 6.447, 5.005], [12.997, 1.078, 11.265], [13.591, 10.958, 1.18], [7.3, 7.778, 11.813], [1.226, 11.548, 10.26], [3.697, 4.23, 0.572], [11.258, 0.961, 2.863], [3.073, 0.894, 4.406], [9.301, 3.382, 5.31], [9.506, 10.175, 14.405], [0.552, 2.118, 2.283], [4.12, 7.482, 3.454], [12.431, 3.146, 14.395]], "Sb": [[8.033, 13.351, 8.056], [1.955, 13.742, 11.743], [8.185, 9.778, 8.753], [11.077, 12.395, 11.869], [2.907, 4.926, 11.718], [11.97, 2.54, 7.914], [4.493, 10.145, 11.027], [13.05, 9.066, 10.824], [9.965, 12.391, 2.99], [2.428, 14.043, 7.891], [5.529, 2.452, 11.764], [5.962, 11.403, 2.83], [8.997, 0.995, 11.794], [12.307, 9.726, 4.634], [13.754, 13.327, 4.228], [0.063, 6.277, 1.589], [6.584, 0.788, 4.865], [6.688, 12.388, 13.759], [9.516, 4.901, 10.898], [8.119, 4.664, 14.276], [0.778, 7.524, 5.553], [2.161, 9.363, 14.441], [4.912, 6.911, 6.762], [6.906, 5.242, 2.458]], "Se": [[8.719, 7.167, 13.624], [2.038, 3.896, 2.598], [7.832, 5.056, 6.204], [12.803, 13.622, 1.863], [9.957, 11.598, 8.43], [7.648, 6.458, 9.855], [8.32, 2.316, 3.45], [13.203, 7.119, 3.862], [12.271, 3.259, 11.995], [5.233, 6.978, 1.433], [11.394, 0.558, 9.555], [2.018, 2.476, 5.764], [3.096, 2.532, 12.995], [12.03, 10.232, 12.944], [6.252, 11.489, 8.082], [5.116, 8.935, 5.052], [7.47, 13.751, 10.582], [5.929, 4.81, 12.901], [12.172, 5.363, 0.65], [3.919, 13.525, 5.67], [0.07, 2.11, 14.454], [7.883, 10.072, 11.429], [9.721, 12.702, 14.144], [9.956, 1.536, 6.628], [2.138, 5.908, 13.949], [4.131, 11.699, 13.075], [10.899, 8.319, 9.631], [0.659, 5.218, 10.446], [13.362, 11.399, 9.714], [6.137, 13.636, 1.499], [0.655, 1.16, 10.308], [14.136, 8.44, 0.091], [10.582, 1.946, 0.693], [13.697, 9.195, 6.952], [6.974, 1.258, 13.555], [9.97, 8.436, 6.162], [3.923, 4.344, 8.487], [8.63, 7.15, 2.882], [2.308, 11.403, 8.152], [4.881, 1.981, 3.342], [11.362, 12.395, 5.242], [6.914, 10.129, 0.711], [13.221, 2.292, 3.773], [1.707, 0.015, 2.646], [4.96, 7.888, 12.269], [2.71, 7.744, 8.065], [1.342, 11.74, 0.364], [1.9, 9.456, 11.301], [11.147, 4.813, 8.84], [6.196, 2.186, 7.016], [3.786, 5.57, 4.861], [12.939, 13.897, 12.924], [0.167, 5.272, 6.773], [11.122, 4.789, 4.757], [2.098, 8.393, 2.649], [10.656, 9.984, 2.208], [0.103, 10.857, 3.646], [7.932, 11.557, 4.484], [8.179, 2.812, 10.117], [3.906, 14.139, 10.117]]}}, "run_times": ["melt and quench on a learned NEP in LAMMPS, and an anneal on PET-MAD-S 1.6, 6 runs (100 atoms): 738 to 1,038 s each on 4 vCPUs (AMD EPYC, Intel Xeon).", "r²SCAN+rVV10 relaxation in VASP, 6 runs (100 atoms): 638 to 4,307 s each on 16 vCPUs (AMD EPYC, Intel Xeon).", "r²SCAN response to a field in VASP, 4 runs (100 atoms): 2,073 to 2,987 s each on 16 vCPUs (AMD EPYC, Intel Xeon).", "r²SCAN+rVV10 force constants in VASP, 4 runs (100 atoms): 579 to 727 s each on 16 vCPUs (AMD EPYC).", "r²SCAN+rVV10 elastic constants in VASP, 6 runs (100 atoms): 868 to 1,397 s each on 16 vCPUs (AMD EPYC).", "HSE06 levels in VASP, 4 runs (100 atoms): 180 to 241 s each on 16 vCPUs (AMD EPYC).", "r²SCAN optical spectrum in VASP, 4 runs (100 atoms): 613 to 719 s each on 16 vCPUs (AMD EPYC)."]}